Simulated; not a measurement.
{"material": "amorphous SiO₂/largely crystalline HfO₂ with an oxide layer of 50% Dy and 50% Nd", "family": "dipole layers between amorphous silica and largely crystalline hafnia", "design": {"dopant": "Dy", "codopant": "Nd", "share": 50}, "added_cations_1e14_per_cm2": {"Dy": 3.63, "Nd": 3.63}, "method": "Learned potentials made this structure. NEP89 quenched the two films, and PET-MAD relaxed them, and then, with every mass set to 25 u, melted the middle of the stack at 5000 K, held it at 3200 K for 4.5 ps, cooled it to 1400 K in 9 ps and then to 100 K, and relaxed it. r²SCAN in our DFT code at 500 eV (PAW, Γ point, dipole correction) then relaxed it for up to 12 steps, towards 0.12 eV/Å. Atoms tagged 0 stayed where the potentials put them, and those tagged 2 moved as one body. The undoped stacks' and crystalline oxides' values were calculated beforehand in our DFT code, with the same PAW files. A threshold shift is the vacuum step of a blank, which is the same stack with a layer of HfO₂, less this stack's. The learned potential is poor for open 4f shells, so it melted Y in place of Dy, and only the DFT relaxation tells the two apart. There Dy is trivalent, with its 4f electrons held in the core, so their levels are left out of the gap. The learned potential is poor for open 4f shells, so it melted La in place of Nd, and only the DFT relaxation tells the two apart. There Nd is trivalent, with its 4f electrons held in the core, so their levels are left out of the gap.", "check_against_measurements": "This method missed its check: for six elements, differences between mean shifts were 0.32 V off, where 0.25 was allowed and predicting no change gives 0.44. That supports a large change's direction, and not its size. The other quantities are unchecked. Measured with Dy alone, in other stacks: about −0.25 V from a 1 nm cap, of which an unknown share reached the interface (Van Elshocht et al., Journal of Vacuum Science and Technology B 27, 209, 2009). No measured shift was compared for Nd.", "limits": "There is no silicon channel, gate metal or fixed charge, and the layer was put at the interface by hand. The potentials have no explicit long-range electrostatics. PET-MAD's energies favour large dipoles more than r²SCAN's do, so it probably exaggerates differences between layers. The slab's free faces can set its gap. The melt's height is fixed by an assumed volume for each oxide, which the added thickness mostly repeats.", "note": "This is one small glass. Its step scatters from glass to glass by 0.6 to 1.2 V, depending on the layer, so only the mean of many is a prediction. A state's shares are as our DFT code divides it among the atoms, and another division would give other shares.", "caution": "Some of these results are doubtful; see the notes after them.", "zero_of_the_shifts": "The blank only adds HfO₂ to HfO₂, which should shift nothing, yet its vacuum step lies 0.26 ± 0.05 V from that of the stack with no layer, for an unknown cause. So the zero of these shifts is unsure by about that much, and those from the blank were mostly more negative than the measured ones.", "threshold_shift_of_all_cells_V": {"mean": -0.592, "standard_error": 0.069, "cells": 128, "mean_from_the_stack_with_no_layer": -0.327}, "r2SCAN": {"vacuum_step_hafnia_less_silica_eV": -0.212, "slab_gap_eV": 4.394, "highest_filled_state_shares": {"O": 0.95, "Si": 0.0, "Hf": 0.05, "Dy": 0.0, "Nd": 0.0}, "lowest_empty_state_shares": {"O": 0.7, "Si": 0.18, "Hf": 0.04, "Dy": 0.03, "Nd": 0.05}, "threshold_shift_V": -1.183, "largest_force_left_eV_per_angstrom": 0.07, "dopants": {"Dy": {"effective_coordination_number": 5.3, "oxygen_bond_angstrom": 2.278, "share_of_its_oxygens_on_Si": 0.24, "share_of_its_oxygens_on_Hf": 0.76}, "Nd": {"effective_coordination_number": 5.17, "oxygen_bond_angstrom": 2.366, "share_of_its_oxygens_on_Si": 0.5, "share_of_its_oxygens_on_Hf": 0.56}}, "Si_O_Si_bridges": 43, "oxygens_on_one_Si": 10, "O_O_bonds": 0}, "structure_from_the_learned_potentials": {"cell_angstrom": [10.5, 10.5, 29.0], "elements": "O O Si O Si O O O O O Si Si O O O O O O O Si O O Si O O O O O Si O O O O Si O Si O Si O O Si O O O Si O O O Si O Si Si Si Si Si O O O O O O O O O Si Si Si Si O Si O Si O O O Hf O O O O O O O Hf Hf O O O O O Hf Hf O O O O O O Hf Hf O O Hf O Hf O O Hf Hf O Hf Hf O O Hf O Hf O O Hf O O O O O O Hf O Hf O O Hf O O O Hf O Hf Hf O O Hf Hf O O Dy Dy O O O Nd O O O Nd O Dy Nd O Dy O O O Nd", "tags": "11101100100001111100010011001010101110101001101101000000001100000111111121221212111222211121221111211111122112211222122221212222112211121122211211111111111111111111", "positions_angstrom": [[2.668, 3.375, 11.583], [0.043, 4.693, 9.602], [1.212, 0.661, 9.04], [2.556, 7.418, 8.505], [2.218, 1.837, 11.708], [7.517, 2.36, 13.221], [2.048, 0.667, 7.678], [3.734, 3.728, 5.744], [1.255, 9.636, 9.596], [0.396, 8.59, 7.46], [4.088, 7.032, 8.154], [5.14, 9.681, 6.625], [4.251, 5.845, 7.067], [2.493, 9.112, 13.384], [4.618, 10.363, 14.433], [5.322, 3.064, 14.713], [0.328, 7.27, 9.835], [1.942, 5.846, 11.29], [7.866, 5.01, 7.355], [4.957, 4.532, 6.428], [5.914, 10.472, 7.827], [8.228, 10.474, 9.099], [1.022, 4.642, 8.318], [4.654, 8.32, 7.364], [8.464, 2.019, 10.733], [4.658, 9.188, 11.978], [7.579, 8.41, 7.656], [7.849, 2.363, 8.094], [6.813, 2.406, 14.75], [9.134, 9.117, 5.583], [1.046, 1.809, 12.802], [1.551, 3.405, 7.406], [6.839, 4.461, 9.662], [1.189, 8.236, 8.808], [6.64, 0.397, 11.731], [0.316, 5.906, 10.748], [7.087, 8.455, 12.627], [7.139, 3.821, 8.174], [1.85, 7.183, 15.197], [9.204, 5.132, 5.212], [2.922, 4.67, 10.674], [6.347, 9.361, 5.55], [3.873, 10.435, 5.952], [2.523, 4.748, 9.114], [6.815, 6.884, 12.996], [7.524, 7.031, 5.469], [6.678, 6.167, 11.54], [10.288, 1.414, 8.844], [2.306, 0.413, 6.094], [1.993, 1.45, 10.183], [7.704, 5.474, 5.806], [7.001, 9.549, 8.65], [0.225, 5.644, 5.6], [2.143, 3.384, 5.864], [7.676, 8.526, 6.03], [5.615, 3.677, 7.645], [6.231, 4.824, 5.4], [2.024, 1.841, 5.361], [5.121, 6.639, 9.341], [10.005, 1.969, 15.221], [0.423, 7.21, 5.144], [0.58, 5.734, 7.193], [1.295, 9.807, 5.428], [1.266, 4.502, 5.035], [0.193, 8.676, 5.868], [6.224, 9.351, 11.574], [5.825, 5.545, 10.331], [8.714, 1.493, 9.208], [6.417, 8.92, 10.024], [7.972, 1.236, 12.102], [3.43, 0.999, 12.414], [3.776, 10.027, 13.102], [9.156, 6.976, 22.13], [3.914, 0.013, 20.218], [7.406, 9.729, 23.904], [5.659, 8.44, 23.524], [0.458, 0.545, 20.336], [2.16, 4.456, 21.94], [5.777, 5.488, 18.153], [3.91, 2.046, 23.963], [7.922, 6.27, 14.014], [2.461, 7.922, 19.164], [1.967, 3.242, 16.568], [9.162, 3.198, 23.528], [0.408, 0.612, 22.43], [5.664, 4.448, 21.944], [0.412, 2.046, 23.957], [0.158, 8.584, 19.96], [1.654, 10.345, 17.862], [3.947, 3.202, 19.561], [9.157, 8.441, 23.523], [9.212, 10.02, 19.817], [3.903, 9.73, 23.898], [7.407, 7.289, 23.951], [10.345, 9.208, 15.005], [9.196, 0.423, 18.048], [5.41, 7.967, 18.932], [7.4, 0.506, 20.302], [7.408, 5.857, 22.424], [5.79, 9.78, 19.773], [9.171, 6.024, 18.42], [2.014, 5.565, 18.223], [7.288, 6.93, 18.657], [3.927, 5.729, 20.189], [3.889, 6.822, 18.204], [3.905, 7.291, 23.95], [3.908, 4.486, 23.896], [2.253, 4.219, 19.832], [2.027, 9.817, 19.752], [0.404, 9.732, 23.895], [3.906, 5.859, 22.424], [1.825, 5.23, 16.056], [2.438, 4.629, 14.257], [7.412, 2.044, 23.965], [3.908, 0.612, 22.436], [0.41, 4.487, 23.892], [1.786, 9.074, 16.141], [5.662, 9.699, 21.946], [2.159, 6.979, 22.126], [5.662, 3.194, 23.531], [2.161, 1.726, 22.142], [5.395, 6.738, 13.804], [5.658, 6.973, 22.134], [7.762, 8.607, 19.538], [2.155, 9.702, 21.94], [9.16, 4.451, 21.941], [2.161, 3.198, 23.526], [5.661, 1.723, 22.149], [0.076, 0.492, 14.135], [5.893, 0.141, 17.992], [9.159, 1.727, 22.144], [7.41, 0.61, 22.437], [0.417, 5.536, 20.34], [0.359, 7.892, 17.167], [7.251, 7.551, 16.616], [2.157, 8.443, 23.52], [7.326, 5.692, 20.299], [5.602, 4.299, 19.858], [0.407, 5.861, 22.418], [7.412, 4.485, 23.899], [9.152, 9.702, 21.944], [9.222, 4.215, 19.525], [0.558, 6.994, 18.92], [0.408, 7.291, 23.946], [10.32, 5.379, 15.552], [9.361, 7.375, 15.629], [0.435, 1.858, 17.439], [6.901, 1.071, 15.652], [9.191, 3.2, 17.843], [1.823, 0.464, 15.303], [6.004, 5.344, 15.673], [7.655, 3.636, 15.43], [9.131, 0.344, 12.711], [0.633, 3.165, 19.422], [3.032, 6.812, 13.362], [7.256, 3.227, 19.502], [7.535, 1.736, 17.82], [3.102, 2.389, 14.751], [3.846, 5.789, 16.422], [5.648, 9.519, 16.186], [9.96, 5.638, 12.036], [3.737, 8.519, 16.757], [4.478, 4.929, 11.02], [9.53, 4.111, 13.898]]}, "structure_after_r2SCAN": {"cell_angstrom": [10.5, 10.5, 29.0], "elements": "O O Si O Si O O O O O Si Si O O O O O O O Si O O Si O O O O O Si O O O O Si O Si O Si O O Si O O O Si O O O Si O Si Si Si Si Si O O O O O O O O O Si Si Si Si O Si O Si O O O Hf O O O O O O O Hf Hf O O O O O Hf Hf O O O O O O Hf Hf O O Hf O Hf O O Hf Hf O Hf Hf O O Hf O Hf O O Hf O O O O O O Hf O Hf O O Hf O O O Hf O Hf Hf O O Hf Hf O O Dy Dy O O O Nd O O O Nd O Dy Nd O Dy O O O Nd", "tags": "11101100100001111100010011001010101110101001101101000000001100000111111121221212111222211121221111211111122112211222122221212222112211121122211211111111111111111111", "positions_angstrom": [[2.584, 3.501, 11.563], [0.07, 4.709, 9.62], [1.213, 0.67, 9.032], [2.556, 7.418, 8.505], [2.072, 1.982, 11.601], [7.316, 2.749, 13.016], [2.048, 0.667, 7.678], [3.734, 3.728, 5.744], [1.276, 9.648, 9.595], [0.396, 8.59, 7.46], [4.088, 7.032, 8.154], [5.14, 9.681, 6.625], [4.251, 5.845, 7.067], [2.55, 9.291, 13.555], [4.625, 10.765, 14.333], [5.169, 3.443, 14.552], [0.288, 7.296, 9.798], [1.971, 5.992, 11.257], [7.866, 5.01, 7.355], [4.957, 4.532, 6.428], [5.914, 10.472, 7.827], [8.23, 10.468, 9.11], [1.022, 4.642, 8.318], [4.654, 8.32, 7.364], [8.411, 2.128, 10.656], [4.544, 9.409, 11.95], [7.579, 8.41, 7.656], [7.849, 2.363, 8.094], [6.632, 2.741, 14.549], [9.134, 9.117, 5.583], [0.754, 1.972, 12.491], [1.551, 3.405, 7.406], [6.836, 4.47, 9.655], [1.189, 8.236, 8.808], [6.471, 0.625, 11.612], [0.327, 5.96, 10.735], [6.998, 8.647, 12.539], [7.139, 3.821, 8.174], [1.591, 7.458, 15.051], [9.204, 5.132, 5.212], [2.925, 4.778, 10.669], [6.347, 9.361, 5.55], [3.873, 10.435, 5.952], [2.526, 4.795, 9.102], [6.762, 7.064, 12.863], [7.524, 7.031, 5.469], [6.734, 6.285, 11.438], [10.277, 1.398, 8.836], [2.306, 0.413, 6.094], [2.03, 1.544, 10.077], [7.704, 5.474, 5.806], [7.001, 9.549, 8.65], [0.225, 5.644, 5.6], [2.143, 3.384, 5.864], [7.676, 8.526, 6.03], [5.615, 3.677, 7.645], [6.231, 4.824, 5.4], [2.024, 1.841, 5.361], [5.131, 6.66, 9.324], [9.921, 2.445, 15.111], [0.423, 7.21, 5.144], [0.58, 5.734, 7.193], [1.295, 9.807, 5.428], [1.266, 4.502, 5.035], [0.193, 8.676, 5.868], [6.108, 9.556, 11.523], [5.842, 5.575, 10.315], [8.704, 1.494, 9.198], [6.322, 9.007, 10.01], [7.775, 1.499, 12.031], [3.226, 1.177, 12.404], [3.732, 10.278, 13.111], [9.123, 7.593, 21.818], [3.881, 0.603, 19.91], [7.374, 10.346, 23.591], [5.626, 9.057, 23.212], [0.43, 1.15, 19.957], [2.128, 5.073, 21.628], [5.695, 6.09, 17.848], [3.878, 2.663, 23.65], [7.837, 6.457, 13.916], [2.448, 8.47, 18.857], [1.997, 3.592, 16.442], [9.13, 3.814, 23.216], [0.375, 1.229, 22.117], [5.632, 5.065, 21.631], [0.379, 2.663, 23.645], [0.138, 9.169, 19.706], [1.688, 10.85, 17.545], [3.914, 3.789, 19.267], [9.124, 9.058, 23.21], [9.162, 10.592, 19.518], [3.871, 10.347, 23.586], [7.375, 7.906, 23.638], [10.303, 9.556, 14.696], [9.139, 0.961, 17.737], [5.369, 8.633, 18.461], [7.383, 1.101, 20.008], [7.375, 6.474, 22.112], [5.764, 10.398, 19.464], [9.124, 6.63, 18.1], [1.984, 6.124, 17.93], [7.236, 7.52, 18.351], [3.905, 6.323, 19.891], [3.84, 7.367, 17.818], [3.873, 7.908, 23.638], [3.876, 5.103, 23.583], [2.236, 4.811, 19.558], [2.012, 10.368, 19.438], [0.371, 10.349, 23.582], [3.874, 6.476, 22.112], [1.713, 5.533, 15.889], [2.227, 4.898, 14.056], [7.38, 2.661, 23.652], [3.876, 1.229, 22.124], [0.377, 5.104, 23.579], [1.738, 9.481, 15.77], [5.629, 10.316, 21.633], [2.126, 7.596, 21.814], [5.63, 3.812, 23.218], [2.128, 2.344, 21.829], [5.314, 6.886, 13.592], [5.625, 7.59, 21.821], [7.702, 9.192, 19.236], [2.123, 10.319, 21.628], [9.128, 5.068, 21.628], [2.128, 3.815, 23.214], [5.629, 2.34, 21.836], [-0.121, 0.912, 14.023], [5.853, 0.808, 17.731], [9.126, 2.344, 21.832], [7.377, 1.226, 22.125], [0.364, 6.141, 20.038], [0.264, 8.513, 16.938], [7.212, 8.017, 16.305], [2.124, 9.06, 23.207], [7.288, 6.285, 19.984], [5.556, 4.881, 19.563], [0.375, 6.478, 22.106], [7.38, 5.102, 23.586], [9.12, 10.319, 21.631], [9.177, 4.838, 19.247], [0.544, 7.602, 18.65], [0.376, 7.908, 23.634], [10.211, 5.674, 15.485], [9.385, 7.722, 15.45], [0.448, 2.33, 17.418], [6.854, 1.38, 15.361], [9.237, 3.772, 17.624], [1.722, 0.875, 14.96], [5.961, 5.719, 15.522], [7.47, 3.89, 15.387], [8.828, 0.597, 12.774], [0.617, 3.76, 19.23], [2.988, 7.01, 13.36], [7.195, 3.84, 19.12], [7.557, 2.366, 17.407], [2.987, 2.762, 14.562], [3.766, 6.204, 16.034], [5.689, 9.952, 16.069], [9.954, 5.747, 12.012], [3.673, 8.914, 16.399], [4.491, 4.971, 11.012], [9.378, 4.422, 13.891]]}, "notes_on_the_results": {"known_limit": "Where our DFT code holds a lanthanide's 4f shell in the core, it uses pslibrary's PAW files with an added f projector. That projector was set by agreement with VASP, so a repeat in VASP isn't wholly independent. "}, "run_times": ["melt and quench of 2 cells with the learned potential PET-MAD, 64 runs (164 atoms): 3,372 to 6,911 s each on 4 vCPUs (AMD EPYC).", "r²SCAN relaxation in our DFT code, 128 runs (164 atoms): 130 to 1,704 s each on 16 vCPUs (AMD EPYC, Intel Xeon).", "HSE06 single point in our DFT code, 4 runs (164 atoms): 450 to 790 s each on 16 vCPUs (AMD EPYC)."]}